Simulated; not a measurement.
{"formula": "Ti3Mn4P4", "space_group": "Immm", "property": "magnetocrystalline anisotropy and orbital moments", "method": {"name": "r²SCAN with spin–orbit coupling, in the projected form, by second variation, summed by tetrahedra, without the spins' canting", "program": "dft", "known_error": "On 20 ferromagnetic metals in our tests, given their measured structures and orders, it had the measured easy direction for 16 and the anisotropy constant within a factor of two for 10, but another order can reverse its sign. r²SCAN has no unique form for spins that can tilt. On 60 random magnets with small cells, in the DFT code but with smearing, older PAW data and coarser k-meshes, the spin–orbit part in its multicollinear form, which we trust less, differed from the projected form's by a median of 21%, and had the other sign for 6."}, "notes": ["The anisotropy is for 0 K, and includes the dipolar energy. We haven't tested the orbital moments against measurements.", "The remaining notes are on the crystal's structure and ground state.", "r²SCAN can give a metal moments that are too large, or that the real one lacks, and can choose the wrong order."], "structure": {"cell": {"a": 3.455, "b": 6.79, "c": 12.269}, "sites": [["Ti", "2a", 0, 0, 0], ["Ti", "4j", 0.5, 0, 0.3867], ["Mn", "8l", 0, 0.3017, 0.3261], ["P", "4h", 0, 0.204, 0.5], ["P", "4i", 0, 0, 0.2275]], "relaxed_in": "r²SCAN", "starting_structure": "a calculated one from the Alexandria database"}, "values": {"anisotropy_constant_MJ_per_m3": 0.1, "anisotropy_energy_meV_per_magnetic_atom": 0.023, "easy_axis": "a", "hard_axis": "b", "direction_is_clear_of_the_k_point_error": true, "orbital_moments_μB": {"spins along a": {"Mn": 0.013}, "spins along c": {"Mn": 0.017}}}, "ground_state": {"method": "r²SCAN", "program": "dft", "energy_above_hull_meV_per_atom": 84, "magnetic_order": "antiferromagnetic"}, "notes_on_the_results": {"notes": ["In the calculated order, spins are parallel out to 2.64 Å, and opposed in all of the Mn–Mn pairs at 2.69 Å and in none at 3.45 Å. The real crystal's pattern can be another.", "Spin–orbit coupling is added to the collinear state by second variation. In r²SCAN the spin moments within atomic spheres are Mn ±2.37 μB.", "The easiest direction is a. Spins along c cost 0.0233 meV per magnetic atom more, and along b, the hardest, 0.0703. The barrier between the first two is K = 0.104 MJ/m³, to within about 0.009 from the k-points and how they are summed.", "In meV per magnetic atom, the energy along c less that along a is made of +0.0085 from spin–orbit coupling in second variation with smearing, −0.0002 from removing the smearing and +0.0151 from the dipolar fields between the atoms (without a sample's shape). Half the change in each element's spin–orbit energy is Ti +0.0052, Mn +0.0042, P −0.0010. That splits what two elements cause together equally between them, and would add up to the first part if second order were exact.", "Orbital moments are means over a site's atoms, projected on orthogonalised (Löwdin) atomic orbitals, in second variation, and positive where parallel to the atom's spin.", "The dipolar part is summed over the spin density of the run without spin–orbit coupling. It leaves out each atom's field on itself, taking an atom to be all the points that lie nearest to it. With touching spheres as the atoms, it would be +0.0160 meV per magnetic atom, in place of +0.0151.", "In its projected form, r²SCAN sees the spin density only along the direction that is being tested, so a tilt of the spins away from that direction has no exchange field. Symmetry lets the spins cant when they lie along some of these directions. The projected form leaves out the energy of that canting, which can exceed the whole anisotropy, and reverse its sign.", "The finest k-mesh has 2,592 points. The directions' energies are summed on it by tetrahedra, which have no smearing but converge more slowly with the k-mesh. The density, the spin and orbital moments and the elements' shares have a Gaussian smearing of 0.1 eV. The PAW data and the cutoff, of 528 eV, are the defaults of the DFT code."]}, "run_times": {"this_property": ["r²SCAN single point (11 atoms, 324 k-points, spin-polarised): 34 s on 4 vCPUs (Intel Xeon).", "NumPy and SciPy, dipolar sum over the spin density: 5 s on 4 vCPUs (Intel Xeon).", "r²SCAN single point with force-theorem magnetic anisotropy, continued from the converged state (11 atoms, 324 k-points, 2,592-point k-mesh for the non-self-consistent bands, spin-polarised): 6.0 min on 4 vCPUs (Intel Xeon).", "Together these used 26 vCPU-minutes."]}}